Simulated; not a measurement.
{"formula": "Sr2PdCuAl4", "space_group": "Amm2", "property": "relaxed structure and formation energy", "method": {"name": "r²SCAN", "program": "dft", "known_error": "On alloys and other crystals with few anions or none in our tests, it missed measured formation enthalpies by 0.05 eV per atom and volumes by 1.5% on average. Its competing phases and elements may have used one too. Put on one zero, their energies agreed within 0.13 meV per atom in nine of ten, but about one magnetic run in fifty ended in another state."}, "notes": ["A learned potential took the relaxation's first steps, and DFT finished it. No distortion of lower symmetry was looked for, except any that an order of spins or orbitals brings, so the crystal may be unstable against one.", "The hull is built from a list of measured and predicted phases of these elements, in the same method. Most of those were relaxed by a learned potential and then loosely by DFT, which in a few left the potential's cell as it was.", "In our tests the cohesive energies of 22 transition metals missed by 0.4 eV per atom on average, and a compound carries its elements' errors in proportion.", "The states at the Fermi level are averaged over about 0.1 eV.", "A label such as Sr1 counts that element's sites, in the structure's order.", "Our list of phases has no other structure of this formula, so none was compared."], "structure": {"cell": {"a": 7.319, "b": 4.186, "c": 11.525}, "sites": [["Sr", "2a", 0, 0, 0], ["Sr", "2b", 0.5, 0, 0.0908], ["Pd", "2a", 0, 0, 0.2706], ["Cu", "2b", 0.5, 0, 0.8182], ["Al", "4c", 0.1915, 0, 0.7272], ["Al", "4c", 0.3162, 0, 0.3654]], "relaxed_in": "r²SCAN", "before_relaxation": {"source": "a calculated one from the Open Quantum Materials Database", "space_group": "Amm2", "cell": {"a": 7.359, "b": 4.21, "c": 11.429}, "sites": [["Sr", "2a", 0, 0, 0], ["Sr", "2b", 0.5, 0, 0.0949], ["Pd", "2a", 0, 0, 0.2723], ["Cu", "2b", 0.5, 0, 0.8207], ["Al", "4c", 0.1926, 0, 0.7248], ["Al", "4c", 0.3147, 0, 0.3723]]}}, "values": {"formation_energy_eV_per_atom": -0.495, "energy_above_hull_meV_per_atom": 1, "cohesive_energy_eV_per_atom": 3.74, "band_gap_eV": 0.0, "states_at_fermi_level_per_eV_per_atom": 0.44, "unenhanced_sommerfeld_coefficient_mJ_per_K2_per_mol_of_atoms": 1.03, "density_g_per_cm3": 4.26, "volume_Å3_per_atom": 22.07, "magnetic_order": "none", "dimensions_of_bonding": 3, "is_polar": true, "nearest_neighbours_Å": {"Cu–Al": 2.49, "Pd–Al": 2.56, "Sr–Pd": 3.12, "Sr–Cu": 3.14}, "neighbours": {"Sr1": "3 Pd (1 at 3.12 and 2 at 3.37 Å), 10 Al (2 at 3.44, 4 at 3.48 and 4 at 3.63 Å) and 2 Sr at 3.81 Å", "Sr2": "3 Cu (1 at 3.14 and 2 at 3.35 Å), 10 Al (2 at 3.44, 4 at 3.46 and 4 at 3.60 Å) and 2 Sr at 3.81 Å", "Pd": "6 Al (2 at 2.56 and 4 at 2.57 Å) and 3 Sr (1 at 3.12 and 2 at 3.37 Å)", "Cu": "6 Al (2 at 2.49 and 4 at 2.55 Å) and 3 Sr (1 at 3.14 and 2 at 3.35 Å)", "Al1": "1 Cu at 2.49 Å, 2 Pd at 2.57 Å, 3 Al (2 at 2.78 and 1 at 2.80 Å) and 5 Sr (1 at 3.44, 2 at 3.46 and 2 at 3.63 Å)", "Al2": "2 Cu at 2.55 Å, 1 Pd at 2.56 Å, 3 Al (1 at 2.69 and 2 at 2.78 Å) and 5 Sr (1 at 3.44, 2 at 3.48 and 2 at 3.60 Å)"}, "lowest_mixture_of_other_formulas": [{"formula": "SrCuAl2", "space_group": "Cmcm", "share_of_atoms": 0.5, "formation_energy_eV_per_atom": -0.327, "structure_is_by_analogy": true}, {"formula": "SrPdAl2", "space_group": "Cmcm", "share_of_atoms": 0.5, "formation_energy_eV_per_atom": -0.665, "structure_is_by_analogy": true}], "energy_above_that_mixture_meV_per_atom": 1}, "notes_on_the_results": {"notes": ["The formation energy is relative to fcc Sr (ferromagnetic in r²SCAN, unlike the real metal; the moments lower that metal by about 8 meV per Sr atom), fcc Pd (ferromagnetic in r²SCAN, unlike the real metal; the moments lower that metal by about 10 meV per Pd atom), fcc Cu and fcc Al.", "No moments survive from a start with parallel spins."]}, "run_times": {"relaxation_and_ground_state": ["The learned potential PET-MAD, first guess at the structure, which DFT may not use (8 atoms): 15 s on 4 vCPUs (Intel Xeon).", "r²SCAN single point, 4 runs (8 atoms): from 15 s (48 k-points, spin-polarised) to 32 s (540 k-points) on 4 vCPUs (AMD EPYC), summing to 94 s.", "r²SCAN relaxation, 2 runs (8 atoms, 5 steps): 14 s (240 k-points) and 16 s (540 k-points) on 16 vCPUs (AMD EPYC).", "r²SCAN single point with band energies (8 atoms, 240 k-points, bands at 244 k-points): 18 s on 16 vCPUs (AMD EPYC).", "Together these used 20 vCPU-minutes."]}}